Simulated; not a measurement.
{"formula": "SrCaS6", "space_group": "C2", "property": "effective masses", "method": {"name": "r²SCAN without spin–orbit coupling or phonons, as the bare bands' conductivity masses, averaged over each edge's carriers at 300 K", "program": "The DFT code and BoltzTraP2 26.3.1", "known_error": "In our tests against HSE06 with spin–orbit coupling, r²SCAN's mean masses were 8% off for the electrons of 12 semiconductors and 13% off for the holes of nine, which were mostly too light."}, "notes": ["A carrier's mass is the harmonic mean over directions.", "The distance to the next band is the least at one k-point, among the states within 0.1 eV of the edge.", "Coordinates of k are in the reciprocal axes of the conventional cell.", "The remaining notes are on the crystal's structure and ground state.", "The gap in r²SCAN is typically 20 to 30% too narrow, by our tests."], "structure": {"cell": {"a": 7.881, "b": 7.075, "c": 6.838, "beta": 90.7}, "sites": [["Sr", "2a", 0, 0, 0], ["Ca", "2b", 0, 0.495, 0.5], ["S", "2a", 0, 0.456, 0], ["S", "2b", 0, 0.9697, 0.5], ["S", "4c", 0.1583, 0.6331, 0.8441], ["S", "4c", 0.1751, 0.1493, 0.6342]], "relaxed_in": "r²SCAN", "starting_structure": "a calculated one from the Open Quantum Materials Database"}, "values": {"electron_mass_mₑ": 1.0, "electron_masses_by_direction_mₑ": {"along b": 0.66, "at 11° from a": 1.0, "at 11° from the normal to the ab plane": 2.1}, "electron_density_of_states_mass_mₑ": 1.0, "effective_density_of_conduction_states_at_300_K_per_cm3": 2.5e+19, "conduction_bottom_at": "zone-boundary point k = (1, 0, 0)", "distance_to_the_next_conduction_band_eV": 0.06, "hole_mass_mₑ": 0.81, "hole_masses_by_direction_mₑ": {"at 13° from [10−1]": 0.63, "along b": 0.92, "at 5° from [101]": 0.95}, "hole_density_of_states_mass_mₑ": 0.79, "effective_density_of_valence_states_at_300_K_per_cm3": 1.8e+19, "valence_top_at": "zone-boundary point k = (1, 0, 0)", "distance_to_the_next_valence_band_eV": 0.88}, "ground_state": {"method": "r²SCAN", "program": "dft", "energy_above_hull_meV_per_atom": 66, "magnetic_order": "none"}, "run_times": {"this_property": ["r²SCAN single point with band energies (8 atoms, 60 k-points, bands at 86 k-points): 21 s on 4 vCPUs (AMD EPYC).", "r²SCAN single point with band energies, 4 runs (8 atoms, 60 k-points): from 8 s (bands at 222 k-points) to 12 s (bands at 320 k-points) on 16 vCPUs (AMD EPYC), summing to 39 s.", "BoltzTraP2, band interpolation and Boltzmann transport (8 atoms, 3 bands, 482 irreducible k-points): 5 s on 4 vCPUs (Intel Xeon).", "Together these used 12 vCPU-minutes."]}}